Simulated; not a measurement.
{"formula": "GdAl2Si2", "space_group": "P-3m1", "property": "magnetic moments under pressure", "method": {"name": "r²SCAN, from cells of slightly less and more volume with the shape and atoms relaxed, at 0 K", "program": "dft", "known_error": "In our tests of r²SCAN on three strongly magnetic metals, the net moment's fall with pressure was within 12% of the measured one in two of them, but three times too small in YFe₂, and in 29 crystals whose d ln m/d ln V was 1 or more, another meta-GGA found no magnetic order in half, and typically differed by a factor of two in the rest."}, "notes": ["The remaining notes are on the crystal's structure and ground state.", "r²SCAN can choose the wrong magnetic order in a metal."], "caution": "The crystal's structure or ground state is in some doubt; see the notes after the results.", "structure": {"cell": {"a": 4.185, "c": 6.676}, "sites": [["Gd", "1a", 0, 0, 0], ["Al", "2d", "1/3", "2/3", 0.359], ["Si", "2d", "1/3", "2/3", 0.737]], "relaxed_in": "r²SCAN", "starting_structure": "a measured one from the Crystallography Open Database"}, "values": {"log_moment_slope_with_log_volume": 0.04, "hydrostatic_bulk_modulus_GPa": 81.3}, "ground_state": {"method": "r²SCAN", "program": "dft", "energy_above_hull_meV_per_atom": 0, "magnetic_order": "ferromagnetic", "kind_of_order_is_decided_in_this_method": false}, "notes_on_the_results": {"notes": ["With 2% less and more volume (steps of 0.02 in ln V), and the shape and atoms relaxed, in the same magnetic order, the pressure changes by +1.70 and −1.55 GPa, which is a bulk modulus of 81.3 GPa. Each 1% of volume changes a by 0.34% and c by 0.31%.", "The integral of the spin density's size, which is 1.50 μB per atom, changes by −0.08% when squeezed and by +0.08% when stretched, so d ln m/d ln V is 0.04. The net moment changes by −0.003 and +0.004 μB per formula unit.", "The remaining notes are on the crystal's structure and ground state.", "The magnetic order is undecided, since the lowest states are too close to rank with confidence."]}, "run_times": {"this_property": ["r²SCAN relaxation in a fixed cell, 5 runs (5 atoms, 1,125 k-points, spin-polarised): from 9 s to 14 s (both of those: 1 step) on 16 vCPUs (AMD EPYC), summing to 62 s."]}}